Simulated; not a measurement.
{"material": "amorphous Dy₁O₀.₉₁N₀.₃₉ on 4H-SiC", "family": "amorphous insulators on GaN and silicon carbide", "design": {"channel": "4H-SiC", "host": "Dy", "guest": null, "share": 0.4, "nitrogen": 0.3}, "what": "one cell of amorphous Dy₁O₀.₉₁N₀.₃₉", "formula": "Dy43N17O39", "method": "Quenched from the melt with the learned potential PET-MAD, which also gave the vibrations, and relaxed with its cell in r²SCAN (our DFT code). The gap with vibrations is from one snapshot, so its difference from the gap at rest is noisy. A gap is at Γ. It passes over one filled level for every 20 anions, and up to as many empty ones that are spread over fewer than ten atoms. The optical permittivity is from r²SCAN in VASP.", "check_against_measurements": {"summary": "Barriers for holes were compared with 18 photoemission values from three groups, mostly of simple oxides on GaN. A change of insulator within one group's values was 0.63 eV off, against 1.03 eV for predicting no change, but among the metal oxides alone it was hardly better than predicting no change. Barriers for electrons failed the same check (1.6 eV off, no better than no change), and oxynitrides, the interface's own dipole and the other properties are unchecked.", "properties": {"barrier for holes": {"bar": "missed, with an error in a change of 0.63 eV, where 0.5 was allowed and predicting no change gives 1.03", "least_change_taken_as_resolved": "0.65 eV"}}, "failed": {"barrier for electrons": "an error in a change of 1.63 eV, against a bar of 0.50 and 1.60 for predicting no change"}}, "known_limit": "Against 12 measured cases on GaN and SiC, ten of this method's conduction edges were within about 0.8 eV, as often high as low. MgO's was about 3 eV too low, and that of an oxide of Al and Ti 1.5 eV too high. So a change in the barrier for electrons between insulators was no better than predicting none. Where our DFT code holds a lanthanide's 4f shell in the core, it uses pslibrary's PAW files with an added f projector. That projector was set by agreement with VASP, so a repeat in VASP isn't wholly independent.", "caveats": ["The learned potential treated Dy as Y. DFT has Dy with its 4f shell in the core, so the edges leave out any 4f levels.", "By our own rule, a cell is partly crystallised if its cations' strongest Bragg peak is over half a perfect crystal's. Glassy ones have 0.15 to 0.4 of it, and some lie between.", "The hybrid's gaps of these glasses can miss those of real films by about 2 eV either way. Silica's is 9.9 eV against a measured 8.9 (Afanas'ev and Stesmans, 2000), and MgO's barriers on GaN are 2.3 eV for holes and 0.1 for electrons, against a measured 1.2 and 2.8 (Supardan and colleagues, 2019)."], "quench_ps": 13.8, "partly_crystallised": false, "density_g_cm3": 8.287, "optical_permittivity_zz": 4.671, "gap_ev": {"r2scan": 2.325, "hse06": 3.04, "dielectric_dependent_pbe0": 3.493, "dielectric_dependent_pbe0_with_vibrations": 3.011}, "cations": {"Dy": {"anions_around": 5.605, "median_bond_angstrom": 2.291}}, "largest_force_left_ev_angstrom": 0.06, "structure_from_learned_potential": {"lattice_angstrom": [[11.712, 0.0, 0.0], [0.0, 11.712, 0.0], [0.0, 0.0, 11.712]], "sites_fractional": [["O", 0.3113, 0.4333, 0.0541], ["Dy", 0.8664, 0.9115, 0.4718], ["N", 0.9864, 0.0293, 0.067], ["O", 0.5194, 0.5861, 0.4129], ["Dy", 0.421, 0.302, 0.4858], ["Dy", 0.9293, 0.4304, 0.8357], ["N", 0.0444, 0.2976, 0.5106], ["Dy", 0.5862, 0.4973, 0.2612], ["O", 0.4351, 0.1429, 0.1274], ["O", 0.0307, 0.6315, 0.4288], ["Dy", 0.8668, 0.6589, 0.0252], ["O", 0.8207, 0.2861, 0.763], ["Dy", 0.0474, 0.438, 0.3836], ["O", 0.2203, 0.001, 0.7413], ["N", 0.2635, 0.7321, 0.7348], ["Dy", 0.1529, 0.5456, 0.1181], ["Dy", 0.6622, 0.6087, 0.7753], ["Dy", 0.4774, 0.3568, 0.7853], ["N", 0.2807, 0.2068, 0.567], ["Dy", 0.2143, 0.3466, 0.915], ["O", 0.2118, 0.9259, 0.4737], ["O", 0.973, 0.0659, 0.5017], ["Dy", 0.6775, 0.4002, 0.9921], ["Dy", 0.0093, 0.214, 0.0976], ["N", 0.7888, 0.5333, 0.9157], ["O", 0.4357, 0.3782, 0.3087], ["O", 0.7406, 0.5815, 0.1878], ["O", 0.9714, 0.8131, 0.6267], ["N", 0.9244, 0.0531, 0.8048], ["Dy", 0.337, 0.8472, 0.882], ["Dy", 0.4105, 0.5858, 0.9972], ["N", 0.7615, 0.0675, 0.3251], ["Dy", 0.7054, 0.3637, 0.6304], ["N", 0.186, 0.2084, 0.0457], ["N", 0.5418, 0.2417, 0.628], ["N", 0.0767, 0.4764, 0.9541], ["Dy", 0.1121, 0.0784, 0.8811], ["O", 0.5578, 0.4822, 0.6763], ["O", 0.7826, 0.729, 0.4644], ["Dy", 0.3837, 0.9953, 0.4042], ["Dy", 0.1772, 0.3713, 0.6341], ["Dy", 0.7938, 0.1538, 0.9083], ["Dy", 0.9448, 0.1844, 0.6616], ["N", 0.5438, 0.7226, 0.6461], ["O", 0.043, 0.527, 0.7009], ["N", 0.9971, 0.7607, 0.9125], ["Dy", 0.1321, 0.6301, 0.843], ["O", 0.7734, 0.8119, 0.0921], ["Dy", 0.5898, 0.7422, 0.465], ["Dy", 0.8924, 0.8671, 0.7956], ["O", 0.7823, 0.2225, 0.5404], ["O", 0.4749, 0.9885, 0.5708], ["O", 0.5444, 0.4998, 0.9058], ["O", 0.86, 0.4695, 0.3705], ["O", 0.7194, 0.949, 0.583], ["O", 0.4864, 0.9738, 0.841], ["O", 0.6647, 0.0527, 0.0358], ["Dy", 0.8827, 0.2011, 0.393], ["Dy", 0.2611, 0.0545, 0.1318], ["O", 0.3123, 0.464, 0.7872], ["O", 0.4486, 0.5914, 0.1794], ["O", 0.8614, 0.2969, 0.006], ["Dy", 0.3883, 0.5946, 0.6523], ["O", 0.0882, 0.261, 0.7821], ["O", 0.3672, 0.2142, 0.8453], ["Dy", 0.1634, 0.861, 0.6433], ["O", 0.795, 0.529, 0.6675], ["Dy", 0.1286, 0.7962, 0.3523], ["Dy", 0.3807, 0.7716, 0.1904], ["O", 0.1954, 0.4273, 0.2666], ["Dy", 0.1498, 0.138, 0.4576], ["O", 0.2341, 0.6848, 0.0078], ["O", 0.9741, 0.5792, 0.1703], ["Dy", 0.9291, 0.6272, 0.5867], ["Dy", 0.3135, 0.3018, 0.1895], ["N", 0.6707, 0.3383, 0.1801], ["Dy", 0.0924, 0.8518, 0.0579], ["N", 0.4647, 0.7788, 0.0143], ["Dy", 0.6291, 0.8647, 0.9925], ["O", 0.2339, 0.6677, 0.2672], ["O", 0.7112, 0.8091, 0.8299], ["O", 0.2298, 0.891, 0.22], ["O", 0.5083, 0.1419, 0.3799], ["N", 0.3036, 0.4712, 0.5273], ["Dy", 0.5871, 0.8904, 0.6999], ["Dy", 0.6137, 0.16, 0.2203], ["Dy", 0.3739, 0.1032, 0.6894], ["Dy", 0.4938, 0.1249, 0.9536], ["O", 0.6132, 0.2541, 0.8956], ["Dy", 0.846, 0.4208, 0.1901], ["Dy", 0.3364, 0.5361, 0.3547], ["O", 0.472, 0.8467, 0.3398], ["N", 0.2212, 0.9532, 0.9784], ["O", 0.9752, 0.2963, 0.2583], ["Dy", 0.8683, 0.664, 0.3104], ["Dy", 0.8484, 0.9579, 0.181], ["O", 0.2599, 0.1394, 0.307], ["Dy", 0.6331, 0.1043, 0.5145], ["N", 0.9521, 0.8449, 0.2995]]}, "structure_after_r2scan": {"lattice_angstrom": [[11.389, 0.249, -0.36], [0.249, 11.65, 0.33], [-0.36, 0.33, 11.881]], "sites_fractional": [["O", 0.3216, 0.4477, 0.0668], ["Dy", 0.8621, 0.9264, 0.459], ["N", 0.9553, 0.0373, 0.0499], ["O", 0.6122, 0.5086, 0.4625], ["Dy", 0.4135, 0.2998, 0.4887], ["Dy", 0.9285, 0.4327, 0.8231], ["N", 0.0315, 0.3213, 0.5054], ["Dy", 0.6225, 0.4514, 0.2922], ["O", 0.4311, 0.1458, 0.1286], ["O", 0.0172, 0.6328, 0.4187], ["Dy", 0.8749, 0.6739, 0.9886], ["O", 0.8167, 0.2912, 0.7516], ["Dy", 0.0344, 0.4509, 0.3671], ["O", 0.2315, 0.0013, 0.7462], ["N", 0.2684, 0.7379, 0.7388], ["Dy", 0.1575, 0.56, 0.1093], ["Dy", 0.6627, 0.5982, 0.7856], ["Dy", 0.48, 0.3439, 0.792], ["N", 0.2702, 0.21, 0.5652], ["Dy", 0.2171, 0.3629, 0.9192], ["O", 0.2114, 0.9229, 0.4738], ["O", 0.9698, 0.0798, 0.4972], ["Dy", 0.6807, 0.3816, 0.9987], ["Dy", 0.007, 0.2073, 0.1031], ["N", 0.7934, 0.5212, 0.9271], ["O", 0.4453, 0.3708, 0.3078], ["O", 0.6559, 0.5178, 0.1226], ["O", 0.9747, 0.814, 0.6181], ["N", 0.9454, 0.0616, 0.7843], ["Dy", 0.3347, 0.8386, 0.8933], ["Dy", 0.4741, 0.5712, 0.0562], ["N", 0.7608, 0.0521, 0.3347], ["Dy", 0.6881, 0.3923, 0.6066], ["N", 0.1818, 0.2162, 0.0447], ["N", 0.535, 0.2408, 0.6355], ["N", 0.0761, 0.4945, 0.95], ["Dy", 0.1298, 0.1001, 0.8642], ["O", 0.5533, 0.4797, 0.6956], ["O", 0.7751, 0.7373, 0.447], ["Dy", 0.3811, 0.9915, 0.4177], ["Dy", 0.1731, 0.3861, 0.6319], ["Dy", 0.816, 0.1535, 0.8924], ["Dy", 0.937, 0.2025, 0.6399], ["N", 0.5457, 0.7117, 0.6337], ["O", 0.0473, 0.5382, 0.6962], ["N", 0.997, 0.777, 0.8913], ["Dy", 0.1283, 0.6446, 0.8356], ["O", 0.7852, 0.7862, 0.1148], ["Dy", 0.5898, 0.6982, 0.4577], ["Dy", 0.8841, 0.8861, 0.7625], ["O", 0.7661, 0.2435, 0.5206], ["O", 0.475, 0.9923, 0.5844], ["O", 0.538, 0.4835, 0.912], ["O", 0.8324, 0.4935, 0.3208], ["O", 0.7352, 0.9496, 0.6198], ["O", 0.5009, 0.953, 0.855], ["O", 0.6483, 0.0171, 0.0769], ["Dy", 0.8469, 0.2211, 0.3632], ["Dy", 0.2641, 0.0575, 0.1343], ["O", 0.3073, 0.4496, 0.7754], ["O", 0.4776, 0.6093, 0.2521], ["O", 0.8729, 0.2953, 0.9907], ["Dy", 0.3817, 0.5934, 0.6622], ["O", 0.0879, 0.2858, 0.7803], ["O", 0.361, 0.2037, 0.85], ["Dy", 0.1614, 0.876, 0.6431], ["O", 0.7981, 0.536, 0.6759], ["Dy", 0.1299, 0.801, 0.3535], ["Dy", 0.3754, 0.7749, 0.198], ["O", 0.1937, 0.4296, 0.2669], ["Dy", 0.1336, 0.1612, 0.4456], ["O", 0.2244, 0.708, 0.0105], ["O", 0.9666, 0.596, 0.1557], ["Dy", 0.9234, 0.638, 0.5759], ["Dy", 0.3114, 0.2997, 0.194], ["N", 0.7119, 0.2934, 0.2135], ["Dy", 0.089, 0.8671, 0.0427], ["N", 0.4726, 0.762, 0.0328], ["Dy", 0.6305, 0.8482, 0.998], ["O", 0.2301, 0.6695, 0.2625], ["O", 0.7208, 0.7877, 0.8451], ["O", 0.2131, 0.8944, 0.2161], ["O", 0.5061, 0.1377, 0.3944], ["N", 0.3108, 0.4811, 0.5249], ["Dy", 0.5837, 0.8732, 0.7006], ["Dy", 0.6047, 0.1397, 0.2354], ["Dy", 0.3763, 0.1056, 0.6939], ["Dy", 0.4937, 0.1045, 0.9646], ["O", 0.6176, 0.2288, 0.9109], ["Dy", 0.8571, 0.4394, 0.1532], ["Dy", 0.3355, 0.5283, 0.3472], ["O", 0.4627, 0.8406, 0.3515], ["N", 0.2305, 0.9639, 0.9814], ["O", 0.9773, 0.3065, 0.2516], ["Dy", 0.863, 0.6919, 0.2876], ["Dy", 0.8316, 0.9638, 0.1732], ["O", 0.2533, 0.1417, 0.3058], ["Dy", 0.6342, 0.1078, 0.5377], ["N", 0.9496, 0.8594, 0.3039]]}, "run_times": ["r²SCAN and HSE06 on the channel's crystal in our DFT code (8 atoms): 8 s on 16 vCPUs (Intel Xeon).", "melt, quench and vibrations of the glass with PET-MAD, 6 runs (99 atoms): 1,450 to 2,124 s each on 4 vCPUs (AMD EPYC).", "r²SCAN relaxation of the glass in our DFT code, 6 runs (99 atoms): 302 to 860 s each on 16 vCPUs (Intel Xeon).", "levels of the glass in our DFT code, once with HSE06 and twice with dielectric-dependent PBE0, 6 runs (99 atoms): 347 to 723 s each on 16 vCPUs (Intel Xeon).", "melt and quench of the insulator on the channel with PET-MAD, 10 runs (273 atoms): 664 to 1,235 s each on 16 vCPUs (AMD EPYC, Intel Xeon).", "r²SCAN relaxation of the stack in our DFT code, 10 runs (369 atoms): 326 to 943 s each on 16 vCPUs (Intel Xeon)."]}